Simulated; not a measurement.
{"formula": "Si", "space_group": "Fd-3m", "property": "point defect", "of": {"defect": "Ga on Si's site"}, "method": {"name": "HSE06 supercell at one k-point, with the atoms relaxed from where r²SCAN left them after a search in PBEsol, and corrected for its size, with r²SCAN's changes of energy in a larger supercell of 128 atoms", "program": "VASP 6.6.1, with our DFT code for the band gap and the permittivities, our DFT code for the step to the valence-band top, and pydefect 0.10.1 for the correction", "known_error": "Only two deep acceptors' levels were checked, which were 0.06 and 0.13 eV deeper than measured; those tests had no larger supercell and no relaxation in the hybrid. Any check of this hybrid's levels against measurement, here or in the notes, used r²SCAN's step from the supercell's highest filled level to the valence-band top. None was repeated with the hybrid's own step, which is used here. That step is calculated in our DFT code, and is taken to be the same in VASP."}, "notes": ["Charges from +1 to −1 were calculated, in a supercell of 54 atoms whose images lie 11.5 Å apart. There, at one mean-value k-point, away from Γ, VASP relaxed six defect structures with PBEsol, and then, with r²SCAN, the best at each charge that the defect held. A relaxation stops, often at its first step in the second functional, once it is predicted to gain under 4 meV more in the first or 8 meV in the second, and that gain is counted. One that runs out of steps may have up to 50 meV left. The size correction (after Kumagai and Oba) uses a static permittivity of 11.7.", "Only the nearest neighbours are listed, so longer bonds may be left out."], "caution": "Some of these results are doubtful; see the notes after them.", "structure": {"origin_choice": 2, "cell": {"a": 5.444}, "sites": [["Si", "8a", 0.125, 0.125, 0.125]], "relaxed_in": "r²SCAN", "starting_structure": "a measured one from the Crystallography Open Database"}, "values": {"host_band_gap_eV": 1.15, "stable_charges": [0, -1], "further_charges_may_be_stable": true, "transition_levels": [{"charges": "0/-1", "above_valence_band_eV": null, "below_conduction_band_eV": null}]}, "ground_state": {"method": "r²SCAN", "program": "our DFT code", "energy_above_hull_meV_per_atom": 0, "magnetic_order": "none"}, "notes_on_the_results": {"notes": ["VASP then relaxed the perfect cell and three of the defect's structures in HSE06, on the same lattice. The perfect cell's atoms hardly moved. The valence-band top is the perfect cell's highest level, moved by HSE06's own step from its k-point to the true top, and the gap of 1.1 eV is HSE06's by our DFT code. The step from the perfect cell's highest filled level to the valence-band top is 0.23 eV, by two HSE06 runs in our DFT code on r²SCAN's structures: the perfect supercell at its one k-point, and the crystal's own cell on a k-mesh. Having only one k-point shifts that level, usually downwards through the exact exchange, and counting the step from it cancels that error.", "A carrier is widely spread in the hybrid. In so small a cell its exchange with itself and the size correction then make its level too deep, so that isn't settled. In our tests such acceptors came out 0.15 to 0.35 eV deeper than measured.", "A charge of +1 isn't counted, since its last carriers are probably the band's own, which only so small a cell holds near the defect.", "With r²SCAN, VASP also relaxed the states that are stable or nearly so in a larger supercell, of 128 atoms whose images lie 15.4 Å apart, and corrected them likewise. That changed their energies by +0.02 eV at +1, +0.03 eV at 0 and −0.02 eV at −1. HSE06 wasn't run in that cell, and its energies at those charges are given the same changes.", "As the Fermi level rises through the gap, the defect's charge seems to go from +1 to 0, then −1. (+1/0) isn't settled, and came out 0.02 eV above the valence-band top and 1.13 eV below the conduction-band bottom. (0/−1) isn't settled, and came out 0.21 eV above the valence-band top and 0.93 eV below the conduction-band bottom.", "Counting from the valence-band top, the study from r²SCAN's energies, in the same gap, has (0/−1) at 0.14 eV.", "At a charge of −1, it has 4 Si at 2.38 Å, where Si had 4 Si at 2.36 Å. At a charge of 0, with one unpaired electron and 49% of the atoms' spin on one Ga and five Si, it has 4 Si at 2.37 to 2.42 Å, where Si had 4 Si at 2.36 Å. At a charge of +1, it has 4 Si at 2.36 to 2.45 Å, where Si had 4 Si at 2.36 Å.", "The defect's own relaxation in HSE06 gained 0.01 eV at +1, 0.01 eV at 0 and 0.00 eV at −1. At a charge of +1 and 0 a carrier has a wide orbital, which in so small a cell gains up to 0.12 eV too much by exchange with itself, so it may be bound that much less.", "The following capture's numbers are only for information, and aren't settled, since its level isn't. At a charge of 0 the defect can capture an electron from the conduction-band bottom, which frees 0.93 eV. The atoms then move, by 0.6 amu^½ Å in mass-weighted distance, and give 0.09 eV to phonons, so the emission peaks at 0.85 eV. By the forces that set off that motion, the phonons' mean energy is 52 meV, and so the Huang–Rhys factor is 1.7. That makes the band 0.16 eV wide at half its height in the cold, and 0.18 eV at 300 K. The two states' parabolas cross 2.0 eV up, which is the classical barrier to capture without light. Any error in HSE06's gap passes into these energies.", "The remaining notes are on the crystal's structure and ground state.", "At its size, the gap in r²SCAN is typically 20 to 40% too narrow, by our tests, and can be under half the real one."]}, "run_times": {"this_property": ["Our DFT code, r²SCAN single point (2 atoms, 6×6×6 k-mesh): 5 s on 4 vCPUs (Intel Xeon).", "Our DFT code, HSE06 single point with band energies (2 atoms, 7×7×7 k-mesh, bands at 3 k-points): 4 s on 16 vCPUs (Intel Xeon).", "Our DFT code, r²SCAN single point with band energies (2 atoms, 432 k-points, bands at 4 k-points): 5 s on 4 vCPUs (Intel Xeon).", "Our DFT code, r²SCAN DFPT Γ-point phonons, permittivity and Born charges with their ground state (2 atoms, 7×7×7 k-mesh, 12×12×12 k-mesh for the density and further k-points of its own for the field's response): 14 s on 4 vCPUs (Intel Xeon).", "pydefect, finite-size charge corrections, 12 runs: 2 to 3 s each on 4 vCPUs (AMD EPYC), summing to 26 s.", "Our DFT code, HSE06 single point of the perfect supercell for the step to the valence-band top (54 atoms, 1 k-point): 28 s on 16 vCPUs (Intel Xeon).", "Our DFT code, HSE06 single point with band edges for the step to the valence-band top (2 atoms, 576 k-points): 12 s on 16 vCPUs (Intel Xeon).", "Its runs, timed or not, include those on the perfect crystal, and the semilocal search for the defect's structures."]}}